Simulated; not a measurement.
{"kind": "a ferroelectric domain wall's energy and its barrier to moving", "material": "PbTiO₃", "phase": "the tetragonal perovskite (P4mm), whose non-polar parent is cubic", "condition": "a bulk crystal strained across its polar axis, by +1% in both directions, with c relaxed, as in a film", "wall": "180° wall on (110)", "method": "Plane-wave PAW DFT at 0 K, with no applied field and no zero-point energy, in our DFT code, whose builds are named with the runs below. The main method is r²SCAN+rVV10, on whose forces the structures were relaxed. The periodic cell has 55 sites and two walls, and is 30 Å long. Its first two vectors are the single domain's, and its third was free, under that domain's own stress, so that the energies are enthalpies. The two domains were joined at a plane and relaxed, from 2 starts. The learned potential PET-MAD then relaxed 15 shaken or shifted copies of one wall, and found no other low form that passed our tests. The step is a climbing elastic band of 5 images, on which one wall moves by 2.77 Å to its next like place, everywhere at once. PET-MAD relaxed 4 starting paths, and DFT 1 of them, with steps that the potential proposed. All that was done again in r²SCAN and PBEsol, each from its own relaxed crystal. The values in LDA and HSE06 are single points on the main method's structures, which tend to agree better than separate relaxations would. In one test such points' barriers in the LDA and HSE06 changed by 15 mJ/m² with the cell's length, or about a fifth of a typical 180° wall's. Our DFT code's energies are on a 6×4×1 k-mesh through Γ, where the relaxations had it shifted, at a cutoff of 540 eV (510 in HSE06). Its search for lower electronic states was on for each of those points, which were closed shells, without spin. A real wall moves far more easily, by small nuclei and with the help of heat.", "numerical_checks": "In a few early wurtzites and PbTiO₃, VASP's wall energies and barriers on the same structures lay within 3% of these. In 19 walls a search three times as wide changed no energy by over 0.1%, and lowered no barrier by over 3.4 mJ/m² (7%). In short cells of 17 wurtzites and PbTiO₃ the RPA's wall energies lay 3 to 14% over r²SCAN's, and its barriers within 9%. In AgI, CuI and CuBr its energies were 25 to 290% higher, and its barriers up to 41%. In nine fluorites its energies lay within 3%, but for the Pbca wall's, which were about 10 mJ/m² (35 to 71%) lower, and its barriers were up to 54% higher. In longer cells GaN's values moved by under 1%, and the energy and barrier of PbTiO₃'s 90° wall by 1.5 and 11%.", "series": ["The 180° wall on (110), in bulk PbTiO₃ that is strained across its polar axis, changing the biaxial strain"], "lab_check": "No measured barrier or binding energy was found, nor any directly measured wall energy, so those are unchecked. The check on walls' widths was missed. In the main method PbTiO₃'s 90° wall has a width 2ξ of 3.5 Å, against 10 to 15 Å imaged at room temperature (65 to 77% less), and its energy of 70 mJ/m² is 40% above an estimate from those images (both as quoted in arXiv:cond-mat/0109257). Its 180° wall on SrTiO₃'s lattice goes from −90% to +90% in 1.4 cells, against 2 to 3 (arXiv:2209.01912). BaTiO₃'s 90° wall couldn't be compared, since its unstrained tetragonal phase is unstable at 0 K. PbTiO₃'s c/a is 1.086 in the main method and 1.167 in plain r²SCAN, against 1.064 at room temperature (2 and 10% more; doi:10.1107/S2052520616005114). Fe paired with an oxygen vacancy pins walls more than Nb does, as the hardening of PZT suggests (PMC5458888).", "wall_energy_mJ_per_m2": {"r²SCAN+rVV10": 155.3, "r²SCAN": 234.1, "PBEsol": 156.0, "LDA": 158.4, "HSE06": 172.8}, "barrier_to_one_step_mJ_per_m2": {"r²SCAN+rVV10": 49.2, "r²SCAN": 231.2, "PBEsol": 70.4, "LDA": 55.9, "HSE06": 64.6}, "agreement": "The methods agree on the sign of the wall's energy, and span 34% of the largest value. The methods agree on the sign of the barrier, and span 79% of the largest value.", "frame": "The wall lies in the xy plane, with the domain A above it and B below, and a step moves it upwards, so that B grows. From the non-polar parent, A's cations are shifted against its anions towards +x, and B's towards −x, and at a 90° wall both towards +z as well. A row is a line of atoms along x.", "in_r²SCAN+rVV10": {"single_domain": {"lattice_Å": {"a": 3.914, "c": 4.115}, "tensile_stress_GPa": {"a": 1.8, "c": 0.0}, "change_of_polarisation_as_the_wall_passes_by_Berry_phases_µC_per_cm2": 177.4}, "expansion_across_the_wall_pm": 0, "offset_of_A's_Ti_lattice_from_B's_along_x_and_y_pm": [34, 0], "width_2ξ_of_a_tanh_profile_Å": 3.1, "largest_polar_shift_along_y_in_the_wall_Å": 0.15, "rows_across_the_wall": {"columns": "element, height above the wall (Å), shift along x (Å) from the middle of its 12 or 6 oxygens", "rows": ["Pb -6.9 -0.474", "Ti -6.9 -0.306", "Pb -4.2 -0.465", "Ti -4.2 -0.296", "Pb -1.4 -0.305", "Ti -1.4 -0.238", "Pb 1.4 0.305", "Ti 1.4 0.238", "Pb 4.1 0.464", "Ti 4.1 0.296", "Pb 6.9 0.471", "Ti 6.9 0.306"]}, "bonds_and_charges": {"about": "An ion's neighbours are the counter-ions within 1.27 times the mean of its three shortest bonds.", "in_a_domain": {"Pb": {"ions_by_number_of_neighbours": {"8": 1}, "shortest_mean_longest_bond_Å": [2.513, 2.659, 2.805], "least_and_most_Bader_charge": [1.43, 1.43]}, "Ti": {"ions_by_number_of_neighbours": {"6": 1}, "shortest_mean_longest_bond_Å": [1.771, 2.007, 2.344], "least_and_most_Bader_charge": [2.31, 2.31]}, "O": {"least_and_most_Bader_charge": [-1.27, -1.2]}}, "within_2.9_Å_of_the_wall": {"O": {"least_and_most_Bader_charge": [-1.27, -1.22]}, "Pb": {"ions_by_number_of_neighbours": {"12": 2}, "shortest_mean_longest_bond_Å": [2.491, 2.829, 3.156], "least_and_most_Bader_charge": [1.44, 1.44]}, "Ti": {"ions_by_number_of_neighbours": {"6": 2}, "shortest_mean_longest_bond_Å": [1.807, 2.004, 2.312], "least_and_most_Bader_charge": [2.31, 2.31]}}, "the_same_at_the_top_of_the_step": {"Pb": {"ions_by_number_of_neighbours": {"12": 3}, "shortest_mean_longest_bond_Å": [2.43, 2.83, 3.202], "least_and_most_Bader_charge": [1.43, 1.43]}, "Ti": {"ions_by_number_of_neighbours": {"6": 3}, "shortest_mean_longest_bond_Å": [1.801, 2.002, 2.318], "least_and_most_Bader_charge": [2.31, 2.33]}, "O": {"least_and_most_Bader_charge": [-1.28, -1.22]}}}, "step": {"wall's_area_in_the_cell_Å2": 22.8, "images'_energies_meV": [0, 3, 15, 40, 70, 17, 0], "share_of_the_step's_dipole_by_formal_charges": [0.0, 0.06, 0.17, 0.32, 0.5, 0.81, 1.0], "furthest_move": "Pb, by 0.49 Å", "field_that_would_tilt_every_image_below_the_start_to_first_order_MV_per_cm": 2.0}}, "in_r²SCAN": {"lattice_Å": {"a": 3.88, "c": 4.351}, "tensile_stress_GPa": {"a": 1.2, "c": 0.0}, "change_of_polarisation_as_the_wall_passes_by_Berry_phases_µC_per_cm2": 217.9, "width_2ξ_Å": 2.4}, "in_PBEsol": {"lattice_Å": {"a": 3.896, "c": 4.149}, "tensile_stress_GPa": {"a": 1.2, "c": 0.0}, "change_of_polarisation_as_the_wall_passes_by_Berry_phases_µC_per_cm2": 183.4, "width_2ξ_Å": 2.8}, "band_edges": {"about": "On the k-mesh, with the potentials lined up in the middles of the domains.", "r²SCAN+rVV10": {"gap_of_a_single_domain_eV": 2.027, "gap_of_the_cell_with_walls_eV": 2.077, "shifts_of_its_valence_and_conduction_edges_eV": [-0.04, 0.01]}, "HSE06": {"gap_of_a_single_domain_eV": 2.902, "gap_of_the_cell_with_walls_eV": 2.942, "shifts_of_its_valence_and_conduction_edges_eV": [-0.04, 0.0]}}, "structure_in_r²SCAN+rVV10": {"about": "The atoms within 5.5 Å of the plane where the domains were joined, in Å.", "cell": [[4.115, 0.0, 0.0], [0.0, 5.535, 0.0], [0.0, 2.764, 30.449]], "atoms": ["Pb -0.359 2.683 -4.147", "Ti 1.870 -0.092 -4.147", "O 0.090 -0.111 -4.126", "O 2.164 4.035 -2.761", "O 2.177 1.262 -2.775", "Pb -0.266 0.002 -1.424", "Ti 1.872 2.705 -1.370", "O 0.067 2.612 -1.395", "O 2.053 1.212 -0.035", "O 2.015 3.979 0.041", "Pb 0.219 2.769 1.426", "Ti 2.195 5.472 1.373", "O -0.114 5.379 1.402", "O 1.890 4.029 2.783", "O 1.902 1.267 2.767", "Pb 0.310 5.450 4.147", "Ti 2.196 2.674 4.152", "O -0.139 2.655 4.131"]}, "run_times": ["r²SCAN+rVV10 relaxation of the unit cell in our DFT code, with starts or steps proposed by the learned potential PET-MAD, and its Berry phases, 2 runs (5 atoms): 31 to 62 s each on 8 vCPUs (AMD EPYC).", "r²SCAN+rVV10 relaxations and elastic bands of a clean wall in our DFT code, with starts or steps proposed by the learned potential PET-MAD (55 atoms): 808 s on 8 vCPUs (AMD EPYC).", "r²SCAN+rVV10 single points in our DFT code, with a search for lower electronic states (55 atoms): 136 s on 16 vCPUs (AMD EPYC).", "LDA single points in our DFT code, with a search for lower electronic states (55 atoms): 52 s on 16 vCPUs (AMD EPYC).", "HSE06 single points in our DFT code, with a search for lower electronic states (55 atoms): 45 s on one H200.", "r²SCAN relaxation of the unit cell in our DFT code, with starts or steps proposed by the learned potential PET-MAD, and its Berry phases, 2 runs (5 atoms): 40 to 49 s each on 8 vCPUs (AMD EPYC).", "r²SCAN relaxations and elastic bands of a clean wall in our DFT code, with starts or steps proposed by the learned potential PET-MAD (55 atoms): 769 s on 16 vCPUs (AMD EPYC).", "r²SCAN single points in our DFT code, with a search for lower electronic states (55 atoms): 173 s on 16 vCPUs (AMD EPYC).", "PBEsol relaxation of the unit cell in our DFT code, with starts or steps proposed by the learned potential PET-MAD, and its Berry phases, 2 runs (5 atoms): 38 to 41 s each on 8 vCPUs (AMD EPYC).", "PBEsol relaxations and elastic bands of a clean wall in our DFT code, with starts or steps proposed by the learned potential PET-MAD (55 atoms): 1,114 s on 8 vCPUs (AMD EPYC).", "PBEsol single points in our DFT code, with a search for lower electronic states (55 atoms): 40 s on 16 vCPUs (AMD EPYC)."]}